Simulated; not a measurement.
{"formula": "Li2Al2CrSbO8", "space_group": "Cm", "property": "magnetic ground state among collinear orders", "method": {"name": "r²SCAN+U (U = 1 eV on Cr)", "program": "dft", "known_error": "On oxides and halides with a U in our tests, it told rightly whether a magnet has a net moment or is an antiferromagnet in 158 of 184, missed measured ordered moments by 0.3 μB on average, and gave an order to 10 of 11 that really have none. Its competing phases and elements may have used any of our builds. Put on one zero, their energies agreed within 0.13 meV per atom in nine of ten, but about one magnetic run in fifty ended in another state."}, "notes": ["The moments are spins alone, and a site's is that within a sphere whose radius is about 0.4 of its atom's shortest bond.", "The values with spin–orbit coupling rest on a further run, with no atom moved and the spins started along c. All the others leave it out.", "In our tests on oxides, the gap in r²SCAN with a U missed measured ones by 0.5 eV on average, and was about as often too wide as too narrow."], "caution": "Some of these results are doubtful; see the notes after them.", "values": {"magnetic_order": "antiferromagnetic", "kind_of_order_is_decided_in_this_method": true, "net_moment_μB_per_formula_unit": 0.0, "site_moments_μB": {"Cr": [2.37, -2.37]}, "with_spin_orbit": {"sizes_of_spin_moments_μB": {"Cr": 2.37}}, "without_it_on_the_same_k_points": {"sizes_of_spin_moments_μB": {"Cr": 2.37}}, "list_of_orders": [{"order": "spins opposed in all of the Cr–Cr pairs at 2.83 Å, all at 2.92 Å, none at 4.96 Å and none at 9.44 Å", "energy_meV_per_magnetic_atom": -26}, {"order": "the ground state's order (spins opposed in all of the Cr–Cr pairs at 2.83 Å, all at 2.92 Å, none at 4.96 Å and all at 9.44 Å)", "energy_meV_per_magnetic_atom": -26}, {"order": "spins opposed in all of the Cr–Cr pairs at 2.83 Å, all at 2.92 Å, all at 4.96 Å and none at 9.44 Å", "energy_meV_per_magnetic_atom": -25}, {"order": "spins opposed in all of the Cr–Cr pairs at 2.83 Å, all at 2.92 Å, all at 4.96 Å and all at 9.44 Å", "energy_meV_per_magnetic_atom": -25}, {"order": "parallel spins", "energy_meV_per_magnetic_atom": 0}]}, "structure": {"cell": {"a": 9.923, "b": 5.726, "c": 9.446, "beta": 90.2}, "sites": [["Li", "2a", 0, 0, 0], ["Li", "2a", 0.0045, 0, 0.4954], ["Li", "2a", 0.3341, 0, 0.4135], ["Li", "2a", 0.6694, 0, 0.9189], ["Al", "2a", 0.1719, 0, 0.7236], ["Al", "2a", 0.8311, 0, 0.2243], ["Al", "4b", 0.0857, 0.2547, 0.2242], ["Cr", "4b", 0.4179, 0.2439, 0.7237], ["Sb", "2a", 0.3331, 0, 0.9994], ["Sb", "2a", 0.6694, 0, 0.494], ["O", "2a", 0.0013, 0, 0.3074], ["O", "2a", 0.0116, 0, 0.8152], ["O", "2a", 0.1643, 0, 0.1109], ["O", "2a", 0.3264, 0, 0.6184], ["O", "2a", 0.486, 0, 0.8568], ["O", "2a", 0.5185, 0, 0.3493], ["O", "2a", 0.667, 0, 0.125], ["O", "2a", 0.8404, 0, 0.6019], ["O", "4b", 0.0883, 0.2445, 0.6067], ["O", "4b", 0.2426, 0.2758, 0.3477], ["O", "4b", 0.2589, 0.2236, 0.8518], ["O", "4b", 0.4183, 0.2542, 0.1113]], "relaxed_in": "r²SCAN+U (U = 1 eV on Cr)", "starting_structure": "a calculated one from the Materials Project"}, "ground_state": {"method": "r²SCAN+U", "program": "dft", "energy_above_hull_meV_per_atom": 0}, "notes_on_the_results": {"notes": ["By their coarse meshes of k-points, the list's energies can be several meV off.", "Spins are opposed in all of the Cr–Cr pairs at 2.79 Å and in all at 2.93 Å.", "This is the lowest state found from 11 collinear starts. The list's distances and energies, per Cr, are from rougher runs with fewer k-points, on the structure relaxed from parallel spins. With the two compared states relaxed and with the full k-points, this state lies 30 meV per Cr below parallel spins. The list leaves out further states, from −22 up."]}}